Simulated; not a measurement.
{"formula": "Cu3MgTe4", "space_group": "P-43m", "property": "plasma frequency and Fermi velocity", "method": {"name": "r²SCAN", "program": "The DFT code and BoltzTraP2 26.3.1", "known_error": "In our tests on 28 metals, its plasma frequencies missed the measured ones by 13% in the median and were mostly too high, most of all in the magnets Fe and FeSn, at 1.7 and 2.6 times the measured."}, "notes": ["BoltzTraP2 interpolated the bands from 110 irreducible k-points. The sums over the Fermi surface are at 300 K, without spin–orbit coupling. The plasma frequency is Drude's, unscreened. All electrons are taken to have one mean free path λ, which isn't calculated. Correlations that make electrons heavier are left out."], "structure": {"cell": {"a": 5.828}, "sites": [["Cu", "3c", 0, 0.5, 0.5], ["Mg", "1b", 0.5, 0.5, 0.5], ["Te", "4e", 0.2275, 0.2275, 0.2275]], "relaxed_in": "r²SCAN", "starting_structure": "a calculated one from the Alexandria database"}, "values": {"plasma_frequency_eV": 4.03, "rms_fermi_velocity_1e5_m_per_s": 4.97, "resistivity_times_mean_free_path_1e-16_ohm_m2": 17.8}, "ground_state": {"method": "r²SCAN", "program": "dft", "energy_above_hull_meV_per_atom": 108, "magnetic_order": "none"}, "notes_on_the_results": {"notes": ["On their own k-mesh, these sums have 0.62 states per eV and atom at the Fermi level."]}, "run_times": {"this_property": ["r²SCAN single point with band energies, 3 runs (8 atoms, 256 k-points): from 8 s (bands at 28 k-points) to 18 s (bands at 110 k-points) on 4 vCPUs (AMD EPYC), summing to 37 s.", "r²SCAN single point with band energies, 2 runs (8 atoms, 256 k-points, bands at 320 k-points): 19 to 35 s each on 16 vCPUs.", "BoltzTraP2, band interpolation and Boltzmann transport, 3 runs (8 atoms, 8 bands): from 3 s (110 irreducible k-points) to 5 s (56 irreducible k-points) on 4 vCPUs (AMD EPYC), summing to 13 s.", "Together these used 18 vCPU-minutes."]}}